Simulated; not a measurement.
{"material": "amorphous SiO₂/largely crystalline HfO₂ with an oxide layer of 75% Zr and 25% Ta", "family": "dipole layers between amorphous silica and largely crystalline hafnia", "design": {"dopant": "Zr", "codopant": "Ta", "share": 25}, "added_cations_1e14_per_cm2": {"Ta": 1.81, "Zr": 5.44}, "method": "Learned potentials made this structure. NEP89 quenched the two films, and PET-MAD relaxed them, and then, with every mass set to 25 u, melted the middle of the stack at 5000 K, held it at 3200 K for 4.5 ps, cooled it to 1400 K in 9 ps and then to 100 K, and relaxed it. r²SCAN at 500 eV (PAW, Γ point, dipole correction) then relaxed it for up to 12 steps, towards 0.12 eV/Å. Atoms tagged 0 stayed where the potentials put them, and those tagged 2 moved as one body. The undoped stacks' and crystalline oxides' values were calculated beforehand in the DFT code, with the same PAW files. A threshold shift is the vacuum step of a blank, which is the same stack with a layer of HfO₂, less this stack's.", "check_against_measurements": "This method missed its check: for six elements, differences between mean shifts were 0.32 V off, where 0.25 was allowed and predicting no change gives 0.44. That supports a large change's direction, and not its size. The other quantities are unchecked. No measured shift was compared for Zr.", "limits": "There is no silicon channel, gate metal or fixed charge, and the layer was put at the interface by hand. The potentials have no explicit long-range electrostatics. PET-MAD's energies favour large dipoles more than r²SCAN's do, so it probably exaggerates differences between layers. The slab's free faces can set its gap. The melt's height is fixed by an assumed volume for each oxide, which the added thickness mostly repeats.", "note": "This is one small glass. Its step scatters from glass to glass by 0.6 to 1.2 V, depending on the layer, so only the mean of many is a prediction. A state's shares are as the DFT code divides it among the atoms, and another division would give other shares.", "zero_of_the_shifts": "The blank only adds HfO₂ to HfO₂, which should shift nothing, yet its vacuum step lies 0.26 ± 0.05 V from that of the stack with no layer, for an unknown cause. So the zero of these shifts is unsure by about that much, and those from the blank were mostly more negative than the measured ones. This layer's mean shift is negative from the blank and positive from the stack with no layer, so the calculation doesn't show which way it moves a threshold.", "threshold_shift_of_all_cells_V": {"mean": -0.126, "standard_error": 0.059, "cells": 127, "mean_from_the_stack_with_no_layer": 0.139}, "r2SCAN": {"vacuum_step_hafnia_less_silica_eV": -1.372, "slab_gap_eV": 3.775, "highest_filled_state_shares": {"O": 0.93, "Si": 0.0, "Hf": 0.02, "Zr": 0.04, "Ta": 0.0}, "lowest_empty_state_shares": {"O": 0.34, "Si": 0.0, "Hf": 0.12, "Zr": 0.06, "Ta": 0.48}, "threshold_shift_V": 0.082, "largest_force_left_eV_per_angstrom": 0.089, "dopants": {"Ta": {"effective_coordination_number": 4.49, "oxygen_bond_angstrom": 1.928, "share_of_its_oxygens_on_Si": 0.2, "share_of_its_oxygens_on_Hf": 0.4}, "Zr": {"effective_coordination_number": 4.68, "oxygen_bond_angstrom": 2.059, "share_of_its_oxygens_on_Si": 0.25, "share_of_its_oxygens_on_Hf": 0.54}}, "Si_O_Si_bridges": 43, "oxygens_on_one_Si": 10, "O_O_bonds": 0}, "structure_from_the_learned_potentials": {"cell_angstrom": [10.5, 10.5, 29.0], "elements": "O O O Si O Si Si Si Si O O O Si O O Si O O Si O Si O O Si O Si O Si O Si O O O O O Si O O Si O Si O O O O O O Si O O O O O O O Si O Si Si Si Si O Si O O O O O Si O O O O Hf O Hf Hf O O O O O O O O O Hf Hf O O O Hf O Hf O O O O Hf O Hf O O O Hf O Hf Hf O O O O Hf Hf Hf O Hf Hf O Hf O O O Hf Hf Hf O O O Hf O Hf O O O O O O O O Hf O O O Zr Zr O Zr O O Ta Zr O Zr O O O O O Ta O O O O O O O O Zr", "tags": "1010011110010111110000110000100011111101010100100001000111101011010101002212212212222111212111222221221121112122122111121111221212211121211112221111111111111111111111111", "positions_angstrom": [[3.089, 5.457, 9.96], [8.64, 5.703, 7.411], [2.424, 9.904, 8.976], [5.654, 4.928, 6.601], [6.681, 10.021, 8.711], [6.024, 0.969, 8.987], [0.593, 3.978, 11.895], [3.948, 6.55, 10.806], [1.752, 4.895, 9.154], [6.353, 4.644, 8.048], [8.553, 8.902, 7.293], [0.6, 2.375, 12.095], [1.719, 0.686, 8.392], [8.018, 1.735, 12.491], [7.943, 6.29, 11.678], [10.32, 9.17, 10.76], [4.652, 0.796, 9.816], [0.701, 10.326, 11.468], [2.967, 1.622, 5.823], [2.766, 3.223, 5.512], [8.082, 9.222, 8.79], [2.188, 3.916, 7.881], [7.554, 7.935, 9.695], [1.363, 1.262, 11.226], [8.873, 7.211, 5.264], [7.969, 4.474, 8.258], [9.904, 9.843, 5.252], [2.728, 4.519, 6.466], [9.568, 4.416, 12.195], [0.227, 0.651, 5.793], [0.451, 7.987, 6.633], [4.494, 1.259, 5.329], [6.959, 3.904, 11.668], [9.324, 9.836, 9.632], [8.519, 4.549, 9.743], [2.331, 8.354, 9.241], [1.29, 1.608, 9.635], [4.615, 9.861, 12.062], [8.563, 2.838, 5.87], [2.889, 1.316, 11.715], [8.208, 5.837, 5.84], [7.011, 1.85, 9.96], [2.876, 1.287, 7.417], [4.72, 1.541, 15.446], [8.455, 3.114, 7.484], [5.592, 3.574, 5.736], [4.351, 3.8, 13.93], [9.53, 8.482, 6.079], [0.432, 0.506, 7.408], [6.58, 5.996, 5.793], [1.726, 0.815, 5.131], [1.628, 4.71, 12.889], [4.114, 5.325, 6.727], [0.811, 6.047, 8.42], [7.326, 1.817, 5.455], [6.851, 7.305, 11.014], [7.465, 0.759, 16.252], [5.152, 3.076, 15.157], [4.366, 0.79, 11.418], [1.43, 6.865, 7.168], [6.852, 2.306, 11.522], [1.761, 5.754, 6.016], [8.272, 4.769, 11.324], [0.883, 4.242, 10.32], [8.563, 4.352, 5.184], [0.864, 8.166, 9.966], [5.712, 1.647, 7.568], [3.486, 7.998, 10.281], [5.797, 2.002, 5.997], [9.448, 8.502, 11.918], [2.737, 7.598, 7.798], [9.898, 2.016, 5.489], [8.24, 2.955, 22.056], [9.713, 9.954, 23.44], [7.223, 6.99, 15.284], [9.715, 2.954, 23.441], [1.876, 8.204, 22.337], [9.088, 10.21, 18.836], [0.509, 4.702, 23.808], [2.989, 6.454, 22.053], [1.954, 3.453, 18.029], [5.71, 6.456, 21.859], [8.568, 1.205, 23.869], [3.317, 4.704, 23.867], [8.238, 6.457, 22.057], [3.736, 6.656, 12.447], [6.031, 2.912, 19.54], [3.344, 4.866, 17.576], [0.508, 8.205, 23.811], [4.791, 4.007, 16.451], [5.709, 9.954, 21.86], [2.785, 8.212, 18.273], [4.356, 8.404, 19.66], [5.612, 6.349, 19.608], [0.463, 2.953, 21.853], [5.757, 1.204, 23.816], [2.991, 2.954, 22.052], [8.569, 8.206, 23.869], [4.463, 2.953, 23.443], [4.577, 4.539, 19.23], [7.126, 1.205, 22.344], [3.316, 1.205, 23.866], [9.859, 7.18, 14.383], [1.908, 1.619, 15.79], [7.128, 4.705, 22.343], [5.64, 9.125, 15.181], [5.724, 9.892, 19.722], [0.372, 9.851, 19.779], [0.46, 9.953, 21.854], [1.924, 6.323, 18.321], [0.461, 6.455, 21.854], [8.57, 4.707, 23.868], [8.352, 8.205, 18.611], [7.124, 8.206, 22.346], [1.878, 4.703, 22.337], [1.388, 9.796, 18.067], [0.455, 6.344, 19.764], [2.047, 10.077, 15.834], [6.904, 4.797, 20.192], [4.46, 9.954, 23.444], [1.702, 8.19, 20.13], [7.02, 6.461, 18.039], [1.641, 4.695, 20.309], [8.474, 4.789, 17.971], [1.877, 1.205, 22.337], [9.714, 6.455, 23.44], [6.834, 1.169, 20.29], [5.758, 4.704, 23.813], [2.911, 9.387, 14.192], [4.461, 6.453, 23.443], [5.712, 2.953, 21.859], [5.465, 0.218, 16.673], [9.748, 4.47, 19.477], [3.785, 9.556, 17.021], [3.316, 8.204, 23.865], [1.688, 7.939, 16.328], [0.508, 1.205, 23.808], [10.276, 2.103, 17.837], [9.725, 8.099, 20.088], [1.33, 1.176, 20.213], [0.716, 3.006, 19.597], [2.988, 9.955, 22.053], [8.237, 9.955, 22.056], [5.756, 8.204, 23.818], [0.776, 3.096, 16.279], [10.419, 7.05, 16.202], [5.42, 1.833, 12.083], [9.404, 0.314, 16.864], [6.549, 8.138, 12.398], [5.145, 1.039, 18.52], [5.79, 7.508, 16.243], [8.38, 8.224, 13.561], [9.09, 8.614, 16.774], [4.467, 8.527, 13.474], [0.13, 10.146, 15.531], [9.613, 6.617, 18.177], [8.177, 10.121, 14.088], [6.412, 9.088, 17.794], [6.736, 2.916, 14.74], [8.016, 1.511, 14.394], [7.27, 3.216, 18.09], [5.541, 6.454, 10.553], [6.913, 8.197, 20.185], [9.792, 4.791, 16.459], [2.148, 4.822, 15.772], [4.458, 6.81, 15.014], [4.461, 6.731, 17.716], [9.571, 2.073, 15.191], [3.146, 5.287, 14.043]]}, "structure_after_r2SCAN": {"cell_angstrom": [10.5, 10.5, 29.0], "elements": "O O O Si O Si Si Si Si O O O Si O O Si O O Si O Si O O Si O Si O Si O Si O O O O O Si O O Si O Si O O O O O O Si O O O O O O O Si O Si Si Si Si O Si O O O O O Si O O O O Hf O Hf Hf O O O O O O O O O Hf Hf O O O Hf O Hf O O O O Hf O Hf O O O Hf O Hf Hf O O O O Hf Hf Hf O Hf Hf O Hf O O O Hf Hf Hf O O O Hf O Hf O O O O O O O O Hf O O O Zr Zr O Zr O O Ta Zr O Zr O O O O O Ta O O O O O O O O Zr", "tags": "1010011110010111110000110000100011111101010100100001000111101011010101002212212212222111212111222221221121112122122111121111221212211121211112221111111111111111111111111", "positions_angstrom": [[3.103, 5.368, 9.89], [8.64, 5.703, 7.411], [2.436, 9.9, 8.98], [5.654, 4.928, 6.601], [6.681, 10.021, 8.711], [6.004, 0.958, 8.975], [0.601, 3.925, 11.847], [3.998, 6.439, 10.692], [1.729, 4.873, 9.131], [6.353, 4.644, 8.048], [8.553, 8.902, 7.293], [0.641, 2.331, 12.105], [1.719, 0.686, 8.392], [8.077, 1.506, 12.351], [7.93, 6.204, 11.646], [10.331, 9.115, 10.746], [4.639, 0.758, 9.803], [0.677, 10.279, 11.483], [2.967, 1.622, 5.823], [2.766, 3.223, 5.512], [8.082, 9.222, 8.79], [2.188, 3.916, 7.881], [7.591, 7.88, 9.624], [1.379, 1.197, 11.238], [8.873, 7.211, 5.264], [7.969, 4.474, 8.258], [9.904, 9.843, 5.252], [2.728, 4.519, 6.466], [9.581, 4.341, 12.184], [0.227, 0.651, 5.793], [0.451, 7.987, 6.633], [4.494, 1.259, 5.329], [7.002, 3.783, 11.727], [9.318, 9.814, 9.651], [8.502, 4.501, 9.747], [2.356, 8.346, 9.238], [1.297, 1.579, 9.656], [4.631, 9.75, 12.015], [8.563, 2.838, 5.87], [2.906, 1.218, 11.727], [8.208, 5.837, 5.84], [6.996, 1.854, 9.913], [2.876, 1.287, 7.417], [4.804, 1.134, 15.179], [8.455, 3.114, 7.484], [5.592, 3.574, 5.736], [4.381, 3.497, 13.777], [9.53, 8.482, 6.079], [0.432, 0.506, 7.408], [6.58, 5.996, 5.793], [1.726, 0.815, 5.131], [1.656, 4.679, 12.782], [4.114, 5.325, 6.727], [0.811, 6.047, 8.42], [7.326, 1.817, 5.455], [6.867, 7.211, 10.895], [7.484, 0.391, 16.092], [5.194, 2.699, 14.949], [4.382, 0.69, 11.407], [1.43, 6.865, 7.168], [6.885, 2.191, 11.498], [1.761, 5.754, 6.016], [8.277, 4.673, 11.33], [0.847, 4.201, 10.272], [8.563, 4.352, 5.184], [0.89, 8.15, 9.942], [5.712, 1.647, 7.568], [3.5, 7.915, 10.27], [5.797, 2.002, 5.997], [9.497, 8.336, 11.853], [2.737, 7.598, 7.798], [9.898, 2.016, 5.489], [8.323, 2.413, 21.79], [9.796, 9.412, 23.174], [7.231, 6.595, 15.045], [9.798, 2.412, 23.174], [1.959, 7.662, 22.071], [9.174, 9.695, 18.595], [0.592, 4.16, 23.542], [3.072, 5.912, 21.787], [2.038, 2.907, 17.792], [5.793, 5.914, 21.593], [8.651, 0.664, 23.603], [3.4, 4.162, 23.601], [8.321, 5.916, 21.791], [3.869, 6.425, 12.325], [6.1, 2.371, 19.28], [3.388, 4.361, 17.417], [0.592, 7.663, 23.545], [4.84, 3.54, 16.296], [5.792, 9.413, 21.593], [2.861, 7.706, 18.018], [4.414, 7.93, 19.417], [5.711, 5.814, 19.37], [0.546, 2.412, 21.586], [5.84, 0.662, 23.55], [3.074, 2.413, 21.786], [8.652, 7.665, 23.603], [4.546, 2.411, 23.177], [4.646, 4.031, 19.037], [7.21, 0.664, 22.078], [3.399, 0.663, 23.6], [9.887, 6.767, 14.167], [2.002, 1.158, 15.537], [7.211, 4.163, 22.077], [5.725, 8.756, 14.984], [5.778, 9.379, 19.467], [0.455, 9.323, 19.523], [0.543, 9.411, 21.588], [1.978, 5.819, 18.071], [0.544, 5.913, 21.588], [8.653, 4.165, 23.602], [8.436, 7.698, 18.366], [7.208, 7.664, 22.08], [1.961, 4.161, 22.071], [1.475, 9.28, 17.82], [0.522, 5.805, 19.505], [2.076, 9.623, 15.631], [7.006, 4.28, 19.92], [4.543, 9.412, 23.178], [1.776, 7.663, 19.87], [7.09, 5.964, 17.786], [1.723, 4.159, 20.038], [8.537, 4.275, 17.736], [1.96, 0.663, 22.07], [9.797, 5.913, 23.174], [6.927, 0.641, 20.023], [5.841, 4.162, 23.547], [2.891, 8.97, 13.977], [4.544, 5.911, 23.177], [5.796, 2.412, 21.592], [5.51, -0.184, 16.434], [9.83, 3.949, 19.221], [3.862, 9.07, 16.773], [3.399, 7.662, 23.599], [1.741, 7.434, 16.08], [0.592, 0.663, 23.542], [10.347, 1.591, 17.603], [9.801, 7.572, 19.84], [1.42, 0.637, 19.952], [0.787, 2.462, 19.337], [3.071, 9.413, 21.787], [8.32, 9.414, 21.79], [5.84, 7.662, 23.552], [0.865, 2.616, 16.037], [10.49, 6.519, 15.958], [5.471, 1.694, 12.072], [9.42, -0.169, 16.631], [6.548, 8.03, 12.266], [5.168, 0.574, 18.306], [5.848, 7.115, 16.067], [8.418, 7.891, 13.445], [9.147, 8.12, 16.523], [4.538, 8.278, 13.298], [0.172, 9.708, 15.311], [9.675, 6.104, 17.93], [8.226, 9.804, 13.959], [6.474, 8.626, 17.546], [6.792, 2.607, 14.59], [8.057, 1.182, 14.24], [7.337, 2.704, 17.84], [5.584, 6.365, 10.364], [6.981, 7.674, 19.92], [9.857, 4.291, 16.222], [2.216, 4.371, 15.597], [4.479, 6.493, 14.856], [4.534, 6.241, 17.506], [9.643, 1.665, 15.008], [3.231, 5.031, 13.935]]}, "run_times": ["melt and quench of 2 cells with the learned potential PET-MAD, 64 runs (169 atoms): 3,575 to 5,745 s each on 4 vCPUs (AMD EPYC).", "r²SCAN relaxation, 128 runs (169 atoms): 101 to 1,097 s each on 16 vCPUs (AMD EPYC, Intel Xeon).", "HSE06 single point, 4 runs (169 atoms): 649 to 826 s each on 16 vCPUs (AMD EPYC, Intel Xeon)."]}